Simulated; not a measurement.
{"formula": "FeNbSe2", "space_group": "P2_1/c", "property": "band gap", "method": {"name": "HSE06, without phonons or spin–orbit coupling", "program": "dft", "known_error": "In our tests HSE06 left no gap in two magnets that are measured to have one of about 1 eV or more."}, "notes": ["The calculation keeps the crystal's symmetry, so it could miss a gap that needs orbitals or charges to order, or atoms to pair.", "Spin–orbit coupling, which is left out, can open a gap in a partly filled 4d or 5d shell.", "The remaining notes are on the crystal's structure and ground state.", "r²SCAN+rVV10 can give a metal moments that are too large, or that the real one lacks, and can choose the wrong order.", "r²SCAN puts the magnetic metals Cr, Fe and Co too low in energy beside many of their compounds, so this crystal's energy above the hull may be too high."], "caution": "The crystal's structure or ground state is in some doubt; see the notes after the results.", "structure": {"cell": {"a": 7.555, "b": 6.139, "c": 7.927, "beta": 118.05}, "sites": [["Fe", "4e", 0.1239, 0.1375, 0.0667], ["Nb", "4e", 0.0298, 0.533, 0.8295], ["Se", "4e", 0.2226, 0.7511, 0.6498], ["Se", "4e", 0.3089, 0.2368, 0.8975]], "relaxed_in": "r²SCAN+rVV10", "starting_structure": "a calculated one from the Alexandria database"}, "values": {"band_gap_eV": 0.0}, "ground_state": {"method": "r²SCAN+rVV10", "program": "dft", "energy_above_hull_meV_per_atom": 152, "band_gap_eV": 0.0, "magnetic_order": "antiferromagnetic", "kind_of_order_is_decided_in_this_method": false}, "notes_on_the_results": {"notes": ["The bands touch, cross or nearly do, so any gap is under 0.05 eV.", "The band edges aren't followed once the gap has closed, so how far the bands overlap or have crossed is unknown.", "The remaining notes are on the crystal's structure and ground state.", "The magnetic order is undecided, since the lowest states are too close to rank with confidence.", "The ground state's bands, in r²SCAN+rVV10, touch or overlap only slightly, and that functional can close a real gap."]}, "run_times": {"this_property": ["HSE06 single point with band energies, 2 runs (32 atoms, 12 k-points, spin-polarised): 1.9 min (bands at 11 k-points) and 2.5 min (bands at 14 k-points) on 32 vCPUs (AMD EPYC).", "PBEsol+U single point (32 atoms, 4 k-points, spin-polarised): 13 s on 4 vCPUs (AMD EPYC).", "HSE06 single point (32 atoms, 12 k-points, spin-polarised): 44 s on 32 vCPUs (AMD EPYC).", "Together these used 2.7 vCPU-hours."]}}